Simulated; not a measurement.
{"formula": "K2HfSi3O9", "space_group": "P6_3/m", "property": "Bader charges", "method": {"name": "r²SCAN, with Bader's analysis of the density", "program": "our DFT code", "known_error": "In our tests on over 100 crystals, our DFT code's and VASP's mean charges of an element differed by 0.01 e in the median, and by about 0.3 e at most, in perchlorates, where our DFT code's match a calculation with all the electrons."}, "notes": ["Sites are numbered by element in the order of the structure's list, and are given only where an element's atoms differ by 0.05 e or more.", "A Bader charge is not an oxidation state: in a salt it's usually smaller, and in an alloy it also counts how the atoms share the space.", "Our own script averages the atoms' charges, and gives any maximum of the density on a bond between two like atoms of a non-metal or metalloid to those atoms.", "The values leave out spin–orbit coupling.", "The remaining notes are on the crystal's structure and ground state.", "The gap in r²SCAN is typically 20 to 30% too narrow, by our tests."], "structure": {"cell": {"a": 6.914, "c": 10.197}, "sites": [["K", "4f", "1/3", "2/3", 0.0549], ["Hf", "2b", 0, 0, 0], ["Si", "6h", 0.385, 0.1246, 0.25], ["O", "6h", 0.4845, 0.3962, 0.25], ["O", "12i", 0.0168, 0.7628, 0.6161]], "relaxed_in": "r²SCAN", "starting_structure": "a calculated one from the Open Quantum Materials Database"}, "values": {"mean_charges_e": {"K": 0.89, "Hf": 2.82, "Si": 3.33, "O": -1.62}, "charges_of_unlike_sites_e": {"O1": -1.7, "O2": -1.58}, "mean_basin_volumes_Å3": {"K": 20.6, "Hf": 9.8, "Si": 2.8, "O": 16.8}}, "ground_state": {"method": "r²SCAN", "program": "our DFT code", "energy_above_hull_meV_per_atom": 0, "magnetic_order": "none"}, "run_times": {"this_property": ["Our DFT code, r²SCAN single point with Bader charges (30 atoms, 144 k-points): 20 s on 16 vCPUs (Intel Xeon)."]}}